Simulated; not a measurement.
{"formula": "Na6Zn(SO4)4·2H2O", "space_group": "P-1", "property": "Bader charges", "method": {"name": "r²SCAN, with Bader's analysis of the density", "program": "our DFT code", "known_error": "In our tests on over 100 crystals, our DFT code's and VASP's mean charges of an element differed by 0.01 e in the median, and by about 0.3 e at most, in perchlorates, where our DFT code's match a calculation with all the electrons."}, "notes": ["Sites are numbered by element in the order of the structure's list, and are given only where an element's atoms differ by 0.05 e or more.", "A Bader charge is not an oxidation state: in a salt it's usually smaller, and in an alloy it also counts how the atoms share the space.", "Our own script averages the atoms' charges, and gives any maximum of the density on a bond between two like atoms of a non-metal or metalloid to those atoms.", "The remaining notes are on the crystal's structure and ground state.", "The gap in r²SCAN is typically 20 to 30% too narrow, by our tests."], "values": {"mean_charges_e": {"Na": 0.91, "Zn": 1.45, "H": 0.64, "S": 4.06, "O": -1.43}, "charges_of_unlike_sites_e": {"O1": -1.46, "O2": -1.45, "O3": -1.26, "O4": -1.44, "O5": -1.45, "O6": -1.44, "O7": -1.46, "O8": -1.45, "O9": -1.46}, "mean_basin_volumes_Å3": {"Na": 8.7, "Zn": 8.7, "H": 1.5, "S": 3.5, "O": 16.0}}, "structure": {"cell": {"a": 6.033, "b": 6.759, "c": 10.076, "alpha": 109.38, "beta": 92.99, "gamma": 104.84}, "sites": [["Na", "2i", 0.0468, 0.4569, 0.6697], ["Na", "2i", 0.389, 0.1997, 0.4617], ["Na", "2i", 0.4424, 0.8128, 0.1044], ["Zn", "1a", 0, 0, 0], ["H", "2i", 0.0118, 0.2485, 0.8672], ["H", "2i", 0.0806, 0.3894, 0.0339], ["S", "2i", 0.123, 0.9415, 0.6746], ["S", "2i", 0.4445, 0.4058, 0.1996], ["O", "2i", 0.0152, 0.2773, 0.4236], ["O", "2i", 0.0141, 0.9017, 0.316], ["O", "2i", 0.0361, 0.734, 0.0388], ["O", "2i", 0.1744, 0.9307, 0.8189], ["O", "2i", 0.2655, 0.5211, 0.1967], ["O", "2i", 0.335, 0.1642, 0.1228], ["O", "2i", 0.348, 0.0146, 0.6279], ["O", "2i", 0.365, 0.5172, 0.8735], ["O", "2i", 0.4635, 0.5531, 0.6522]], "relaxed_in": "r²SCAN", "starting_structure": "a calculated one from the Materials Project"}, "ground_state": {"method": "r²SCAN", "program": "our DFT code", "energy_above_hull_meV_per_atom": 0, "magnetic_order": "none"}, "run_times": {"this_property": ["Our DFT code, r²SCAN single point with Bader charges (33 atoms, 120 k-points): 27 s on 16 vCPUs (AMD EPYC)."]}}